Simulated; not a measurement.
{"formula": "YSeS", "space_group": "Immm", "property": "Seebeck coefficient against doping and temperature", "of": {"carriers": "electrons"}, "method": {"name": "Boltzmann equation at a constant relaxation time, on r²SCAN's bands with spin–orbit coupling", "program": "The DFT code and BoltzTraP2 26.3.1", "known_error": "In our tests on 18 doped crystals with gaps under 1 eV in r²SCAN, it missed 76 measured coefficients by 24 μV/K in the median, and nine in ten by under 100."}, "notes": ["BoltzTraP2 interpolated the bands from 718 k-points that symmetry leaves distinct, and misses further points near the edges by about 1 meV.", "Each mass is that of one parabolic band with as many electrons and the same conductivity or Seebeck coefficient. Those are of the electrons alone, and count the undoped crystal's own among them.", "While one sign of carrier conducts, the coefficient depends on how the relaxation time changes with energy, and not on its length. The second set of values has scattering in proportion to the density of states, which in doped crystals missed measurements by more, nearly always falling short, and sometimes had the wrong sign.", "The highest power factor is sought among the dopings of 10¹⁷ to 10²¹ per cm³ that give the coefficient the carriers' own sign, and leave the Fermi level within 0.5 eV of the gap.", "Doping only moves the Fermi level in the static crystal's bands, which is crude at 10²¹ per cm³. Phonon drag and polarons are left out, and whether the crystal can be so doped or so heated isn't calculated."], "caution": "Some of these results are doubtful; see the notes after them.", "structure": {"cell": {"a": 4.036, "b": 5.431, "c": 13.13}, "sites": [["Y", "4i", 0, 0, 0.3449], ["Se", "4g", 0, 0.2801, 0], ["S", "4j", 0.5, 0, 0.2116]], "relaxed_in": "r²SCAN", "starting_structure": "a calculated one from the Alexandria database"}, "values": {"net_doping_per_cm3": [1e+18, 1e+19, 1e+20, 1e+21], "seebeck_coefficient_microvolt_per_K": {"300 K": [-600, -402, -209, -50], "600 K": [-636, -471, -274, -81], "900 K": [-383, -446, -303, -101]}, "seebeck_coefficient_with_scattering_by_density_of_states_microvolt_per_K": {"300 K": [-564, -368, -183, -75], "600 K": [-634, -467, -274, -110], "900 K": [-446, -474, -322, -132]}, "seebeck_coefficient_by_axis_microvolt_per_K": {"a": {"300 K": [-566, -368, -172, 20], "600 K": [295, -388, -214, -1], "900 K": [552, 462, -174, -20]}, "b": {"300 K": [-601, -403, -209, -50], "600 K": [-655, -472, -275, -81], "900 K": [-496, -474, -304, -101]}, "c": {"300 K": [-499, -300, -102, 21], "600 K": [-312, -356, -160, 15], "900 K": [437, 121, -181, -4]}}, "conductivity_over_relaxation_time_1e18_per_ohm_m_s": {"300 K": [0.1, 1.0, 10, 96], "600 K": [0.11, 0.98, 9.8, 94], "900 K": [0.62, 1.2, 9.6, 92]}, "conductivity_over_relaxation_time_by_axis_1e18_per_ohm_m_s": {"a": {"300 K": [0.0034, 0.034, 0.31, 1.1], "600 K": [0.0062, 0.023, 0.21, 0.91], "900 K": [0.19, 0.1, 0.17, 0.78]}, "b": {"300 K": [0.3, 3.0, 30, 290], "600 K": [0.32, 2.9, 29, 280], "900 K": [1.7, 3.5, 29, 280]}, "c": {"300 K": [0.0013, 0.012, 0.086, 0.09], "600 K": [0.00068, 0.0052, 0.042, 0.091], "900 K": [0.0082, 0.0066, 0.027, 0.085]}}, "undoped_seebeck_coefficient_microvolt_per_K": {"600 K": -495, "900 K": -360}, "undoped_seebeck_coefficient_with_scattering_by_density_of_states_microvolt_per_K": {"600 K": -519, "900 K": -431}, "undoped_seebeck_coefficient_by_axis_microvolt_per_K": {"a": {"600 K": 716, "900 K": 552}, "b": {"600 K": -673, "900 K": -492}, "c": {"600 K": 370, "900 K": 462}}, "undoped_conductivity_over_relaxation_time_1e18_per_ohm_m_s": {"600 K": 0.037, "900 K": 0.58}, "undoped_conductivity_over_relaxation_time_by_axis_1e18_per_ohm_m_s": {"a": {"600 K": 0.014, "900 K": 0.21}, "b": {"600 K": 0.095, "900 K": 1.5}, "c": {"600 K": 0.00055, "900 K": 0.0087}}, "undoped_carriers_of_each_sign_per_cm3": {"600 K": 3.1e+17, "900 K": 5e+18}, "fermi_level_above_the_conduction_band_bottom_eV": {"300 K": [-0.12, -0.06, 0.01, 0.16], "600 K": [-0.28, -0.16, -0.04, 0.16], "900 K": [-0.33, -0.27, -0.1, 0.16]}, "conductivity_mass_in_electron_masses": {"300 K": [0.28, 0.28, 0.28, 0.29], "600 K": [0.29, 0.29, 0.29, 0.3], "900 K": [0.29, 0.29, 0.29, 0.3]}, "seebeck_mass_in_electron_masses": {"300 K": [2.3, 2.3, 2.2, 1.7], "600 K": [2.0, 2.0, 1.9, 1.4], "900 K": [1.7, 1.7, 1.6, 1.2]}, "highest_power_factor_over_relaxation_time_1e10_W_per_m_K2_s": {"300 K": 47, "600 K": 96, "900 K": 130}, "doping_at_that_power_factor_per_cm3": {"300 K": 2e+20, "600 K": 4e+20, "900 K": 4e+20}, "seebeck_coefficient_at_that_power_factor_microvolt_per_K": {"300 K": -152, "600 K": -167, "900 K": -180}, "gap_of_these_bands_eV": 0.69}, "ground_state": {"method": "r²SCAN", "program": "dft", "energy_above_hull_meV_per_atom": 16, "magnetic_order": "none"}, "notes_on_the_results": {"notes": ["The undoped crystal's own electrons and holes change the coefficient by 10 μV/K or more up to 10¹⁸ per cm³ at 600 K and up to 10¹⁹ at 900 K, and the second set's often at heavier doping and lower temperature too. Those values hang on the gap, and on giving electrons and holes the same relaxation time. r²SCAN usually makes a gap too narrow. HSE06 gives these bands a gap of 1.24 eV.", "The bands have a gap of 0.69 eV, against a gap of 0.71 eV without spin–orbit coupling.", "Within 0.3 eV of their bottom, the conduction bands have minima at a point near k = (0, 0.5, 0) (2 valleys). Here k is in the reciprocal axes of the conventional cell. Valleys with a barrier of under 15 meV between them count as one.", "The undoped values hang on the gap, and the coefficient above all on the assumption that electrons and holes have the same relaxation time. At 300 K the gap is too wide for the sums to give them.", "The values without an axis are for grains of all orientations side by side. It can conduct under 5% as well along a and along c as it does at best, so the coefficient there is of little use, and a few carriers of the other sign can set it.", "The remaining notes are on the crystal's structure and ground state.", "An estimate puts this formula's other structure higher. It rests on a stored DFT result in the DFT code's r²SCAN+rVV10, shifted by a fit to the scale of the DFT code's r²SCAN. Only the shift depends on a structure that a learned potential relaxed.", "At its size, the gap in r²SCAN is typically 20 to 40% too narrow, by our tests, and can be under half the real one."]}, "run_times": {"this_property": ["r²SCAN+SOC single point with band energies, 4 runs (6 atoms, 144 k-points): from 8 s (bands at 50 k-points) to 19 s (bands at 257 k-points) on 16 vCPUs (AMD EPYC), summing to 58 s.", "BoltzTraP2, band interpolation and Boltzmann transport (6 atoms, 6 bands, 718 irreducible k-points): 22 s on 4 vCPUs (Intel Xeon).", "BoltzTraP2, band interpolation and search for valleys (6 atoms, 6 bands, 718 irreducible k-points): 17 s on 4 vCPUs (Intel Xeon).", "Together these used 18 vCPU-minutes."]}}